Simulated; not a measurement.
{"film": "organosilicate glass (SiCOH) with one methyl group to each Si", "gas": "O₂", "method": "Plane-wave PAW DFT in VASP 6.6.1, at Γ, in fixed periodic cells with one neutral molecule or atom of the gas. The learned potential PET-MAD-S 1.6, with D3, proposed the sites and paths, and chose the optimiser's steps. It knows no spin, so it was shown N₂ in place of O₂. The search can therefore miss places where O₂ takes an electron from the film or reacts with it. Any structure here was then relaxed on r²SCAN+rVV10's own forces, with a cutoff of 400 eV and VASP's standard PAW datasets for most non-metals. Those settings also gave the vibrations, and leave multiple bonds such as N₂'s about 1% too long. Energies are single points at those structures, with more accurate datasets and a cutoff of 600 eV, in r²SCAN+rVV10, rev-vdW-DF2, PBE0-D3(BJ) and r²SCAN. The last lacks long-range dispersion, and any of them may prefer another site or path than the first's. O₂ is held in its triplet. Energies have no zero-point or thermal term, unless they say so.", "cells": "The film is modelled by 5 periodic cells, with no surface, which were chosen from 12 for a low energy and a wide gap. Each was built from chosen groups, with no dangling bond, by Wooten, Winer and Weaire's bond switching on our own rough springs, at a chosen 1.3 g/cm³, so its chemistry is assumed, and a deposited film has more defects. The learned potential PET-MAD-S 1.6 then relaxed each, with or without a brief anneal, and kept whichever of 70 or more local disturbances lowered it, and r²SCAN+rVV10 relaxed it to zero stress. This case tried 5 of them, with their atoms relaxed again in VASP.", "check_against_measurements": "This case has no verdict of its own. r²SCAN+rVV10's medians, with zero-point energy, were compared with measurements by marks that were set beforehand. Plain, melt-quenched amorphous SiO₂ passes, against silica glass. For He, Ne, H₂, O₂, Ar and N₂ the barriers to diffusion are off by 0.11 eV (14%) on average, and the permeabilities, at 200 to 1,000 °C, by a factor of 5. With Kr too, the permeabilities' activation energies are off by 0.16 eV (19%). Ar's barriers are too high, and O₂'s and N₂'s too low. SiO₂ of ordinary density that was built by bond switching is too open: its permeabilities are about 30 times too high, and their activation energies just miss their mark of 25%. A looser set of four barriers to diffusion, whose real films may differ from these cells, is off by 44%, and misses its mark of 35%. He's in amorphous ZrSiO₄ is within 1%, and water's is too low by under 10% in SiO₂ and by about a quarter in porous SiCOH, but H₂'s in hydrogenated carbon is six times too high. Against membranes that probably have pores or defects, with no mark, the activation energies of He and H₂ in SiC:H are six to eight times too high, and in the most methylated SiCOH, He's is about 20% too high and CO₂'s a third of the measured one. So a deposited film may pass a gas far more easily than these cells do.", "known_errors": "These are of the barrier to permeation in r²SCAN+rVV10, with percentages of the values' mean size. A case's cells scatter by 0.42 eV (37%) on average, as a standard deviation, so a median of five is itself rough. In cells of 22 films, nearly all of light elements, eight k-points or single points in a second code (our DFT code) each moved it by under 0.01 eV (under 1%) on average. Relaxing at the final settings moved it by 0.02 eV (1%), mostly through one cell that fell by a fifth. In the learned potential, eight copies of the cell with one molecule lowered it by 0.04 eV (3%) on average, and by up to 0.12 eV, in the 20 that converged. A harder search from another seed gave the same value, to 0.03 eV, in 24 of 28 cells, a lower one in two, a higher one in one, and no path in one. ", "film_alone": {"atoms_in_a_cell": {"Si": 22, "C": 22, "O": 33, "H": 66}, "density_g_per_cm3": 1.49, "median_gap_at_Γ_eV": {"r²SCAN+rVV10": 5.89, "rev-vdW-DF2": 5.12, "PBE0-D3(BJ)": 7.6, "r²SCAN": 6.04}}, "definitions": "A cell's path is the lowest that was found on which the gas can go on without end, in any one direction, through the periodic film. A window is a narrow place between two voids, and a top is a maximum of the energy along a path. The barrier to permeation is the highest top's energy minus the free gas's, and is negative where the whole path lies below that. The barrier to diffusion is that top's energy minus the cell's lowest site's, for a gas that has come to equilibrium among the sites. The gas has to stay whole, with no new covalent bond, though it may bind to a metal's ion, and H₂O, NH₃, HF and H₂ to any cation. Nothing here includes pinholes, cracks, grain boundaries, pores wider than a cell or transport after a reaction, any of which can carry far more in a real film. The potential searched the windows, dropping any hop in which the gas reacts, and it alone shows that a path joins up. DFT converged those of its tops that could be the highest, and their rivals, and then relaxed to both sides of the highest. A ring is a loop of the film's bonds at that top. The gas is followed in straight lines from the top to the minima on both sides, and may cross the smallest ring well before or after the top, which counts only if that ring is still whole. A larger ring is also named if one was found around the gas at the top. A top's lowest vibration is taken for the one along the path, and is left out. The gas's vibrations are harmonic, with the film held. One whose force constant is negative or under 0.05 eV/Å² is listed as soft, and is raised to that wherever it's used. The film's strain energy is that of its atoms as they stand, with the gas taken away, minus the relaxed film's. Two of the film's atoms count as bonded up to 0.33 Å beyond their covalent radii's sum, but not a metal to a metal, Si or Ge, nor two cations that only share an edge. A bond is listed as broken or made only if their distance also changes by more than 0.5 Å.", "cells_with_a_value": 5, "doubts": ["Some of these results are doubtful; see the notes after them."], "median_barrier_to_permeation_eV": {"r²SCAN+rVV10": 0.07, "rev-vdW-DF2": 0.17, "PBE0-D3(BJ)": 0.17, "r²SCAN": 0.27}, "methods_with_dispersion_agree_on_that": {"on_the_sign": true, "spread_eV": 0.1, "as_a_percent_of_r²SCAN+rVV10's": 143}, "median_barrier_to_diffusion_eV": {"r²SCAN+rVV10": 0.32, "rev-vdW-DF2": 0.38, "PBE0-D3(BJ)": 0.32, "r²SCAN": 0.32}, "r²SCAN+rVV10's_medians_with_the_gas's_zero-point_energy_eV": {"permeation": 0.09, "diffusion": 0.32}, "rough_permeability": {"about": "By transition-state theory at each cell's highest top alone: (kT/h) × (q_top/q_gas) × exp(−E/kT) × L²/(3V) ÷ RT. E is the barrier to permeation with no zero-point energy, L the path's repeat and V the cell's volume. q_top is the partition function of the gas's vibrations there, less the lowest, and q_gas the free ideal gas's in a unit volume, both from the bottoms of their wells. Every method takes r²SCAN+rVV10's vibrations. For a dilute gas, the flux through a film is this times the difference in pressure, divided by the thickness. It leaves out other paths and tops, tunnelling, the film's own motion and any change in the film on heating. It's therefore uncertain by a power of ten at best, and by many where the barrier is high, the film is cold or the cells differ.", "median_log10_of_mol_per_m_s_Pa": {"25 °C": {"r²SCAN+rVV10": -16.2, "rev-vdW-DF2": -18.1, "PBE0-D3(BJ)": -17.7, "r²SCAN": -19.5}, "200 °C": {"r²SCAN+rVV10": -15.5, "rev-vdW-DF2": -16.7, "PBE0-D3(BJ)": -16.4, "r²SCAN": -17.6}, "400 °C": {"r²SCAN+rVV10": -15.1, "rev-vdW-DF2": -15.9, "PBE0-D3(BJ)": -15.7, "r²SCAN": -16.6}}, "r²SCAN+rVV10's_in_each_cell": {"25 °C": [-16.6, -20.7, -16.2, -14.8, -16.0], "200 °C": [-15.9, -18.5, -15.5, -14.5, -15.3], "400 °C": [-15.4, -17.3, -15.1, -14.3, -14.8]}}, "by_cell": {"cell 1": {"search": "The potential tried 71 windows and relaxed 44 hops among 58 sites, in 34,750 force calls. The path repeats after 12.0 Å. DFT was run at 1 of its 6 tops, and at 4 of rival paths.", "highest_top": {"energy_above_the_free_gas_eV": {"r²SCAN+rVV10": 0.07, "rev-vdW-DF2": 0.18, "PBE0-D3(BJ)": 0.21, "r²SCAN": 0.27}, "r²SCAN+rVV10": {"it_is": "a converged saddle", "zero-point_energy_above_the_free_gas's_eV": 0.03, "gas's_wavenumbers_per_cm": [100, 120, 130, 160, 1630], "gas's_bonds_Å": [1.224], "nearest_contacts_Å": "O···H 2.43, O···H 2.51, O···H 2.53, O···H 2.56, O···H 2.57, O···H 2.60", "gas's_Bader_charge": -0.03, "gas's_share_of_its_free_spin": 0.99, "from_its_centre_to_the_untouched_film's_nearest_atom_Å": 2.02, "film's_largest_move_Å": "H 1.30", "film's_strain_energy_eV": 0.18, "film's_bonds_changed": "none", "gas's_atoms_from_its_centre_Å": "O 0.31 -0.51 0.13; O -0.31 0.51 -0.13", "film's_atoms_within_4_Å_of_that_centre": "H 1.44 0.45 -2.00; H -0.83 0.13 2.39; H -1.61 -1.77 -0.89; H 0.69 -1.12 -2.30; H 0.31 2.52 1.08; H 0.31 -1.20 2.61; O 2.81 0.91 0.68; C 1.28 -0.31 -2.75; H -2.60 -1.54 0.55; C -2.63 -1.58 -0.55; H -2.93 -0.59 -0.92; C -0.30 -0.46 3.14; H -1.86 2.86 0.34; C 1.18 3.14 1.29; Si 2.67 2.51 0.42; H 0.39 0.20 3.67; H 2.25 -0.72 -3.01; H -3.24 1.88 0.86; O 3.63 -1.26 -0.48; O 2.60 2.79 -1.18; Si 3.90 -0.28 0.80"}}, "barrier_to_diffusion_eV": {"r²SCAN+rVV10": 0.32, "rev-vdW-DF2": 0.39, "PBE0-D3(BJ)": 0.37, "r²SCAN": 0.33}, "the_step_across_that_top_in_r²SCAN+rVV10": {"gas's_move_Å": 4.7, "film's_largest_move_Å": 1.4, "smallest_ring_found_that_the_gas_passes_through": "our search found none, but can miss a large one", "top_above_the_minima_on_its_two_sides,_at_the_relaxations'_settings_eV": [0.31, 0.14]}}, "cell 2": {"search": "The potential tried 73 windows and relaxed 39 hops among 71 sites, in 39,258 force calls. The path repeats after 11.8 Å. DFT was run at 2 of its 6 tops, and at 2 of rival paths. It found a dip beside the highest, and so searched on beyond that.", "highest_top": {"energy_above_the_free_gas_eV": {"r²SCAN+rVV10": 0.31, "rev-vdW-DF2": 0.46, "PBE0-D3(BJ)": 0.46, "r²SCAN": 0.53}, "r²SCAN+rVV10": {"it_is": "the highest of a few structures that were relaxed across the path, as no saddle converged near the proposed one", "zero-point_energy_above_the_free_gas's_eV": 0.03, "gas's_wavenumbers_per_cm": [100, 130, 160, 180, 1630], "gas's_bonds_Å": [1.224], "nearest_contacts_Å": "O···H 2.18, O···H 2.29, O···H 2.35, O···H 2.44, O···H 2.50, O···H 2.52", "gas's_Bader_charge": -0.04, "gas's_share_of_its_free_spin": 0.98, "from_its_centre_to_the_untouched_film's_nearest_atom_Å": 1.68, "film's_largest_move_Å": "H 1.53", "film's_strain_energy_eV": 0.28, "film's_bonds_changed": "none", "gas's_atoms_from_its_centre_Å": "O 0.52 0.27 0.17; O -0.52 -0.27 -0.17", "film's_atoms_within_4_Å_of_that_centre": "H 0.33 -0.68 -2.26; H 0.88 -2.33 0.72; H 1.58 0.55 -2.01; H -1.73 1.92 -0.48; H -1.20 -2.34 -0.19; H -1.38 -0.21 2.27; H -2.36 1.02 0.92; H 2.33 0.09 1.66; H 0.01 -1.24 2.66; C 1.22 -0.23 -2.69; C -2.13 2.01 0.54; O 0.46 2.40 1.85; C 1.61 -2.85 0.10; C -0.87 -0.74 3.08; H 1.21 -2.92 -0.92; H 2.52 -2.25 0.08; H 2.00 -1.01 -2.73; H 0.45 3.11 -1.70; Si -1.03 3.03 1.60; H 3.53 0.77 0.07; C 2.41 0.43 2.70; C -1.96 -3.12 -0.15; H -0.53 0.00 3.80; H -3.45 0.81 -1.65; H 2.00 -0.36 3.33; H 1.70 3.49 -0.49; Si 1.55 2.04 2.99"}}, "barrier_to_diffusion_eV": {"r²SCAN+rVV10": 0.51, "rev-vdW-DF2": 0.64, "PBE0-D3(BJ)": 0.58, "r²SCAN": 0.55}}, "cell 3": {"search": "The potential tried 74 windows and relaxed 124 hops among 78 sites, in 56,737 force calls. The path repeats after 11.9 Å. DFT was run at 6 of its 8 tops, and at 10 of rival paths. It found a dip beside the highest, and so searched on beyond that.", "highest_top": {"energy_above_the_free_gas_eV": {"r²SCAN+rVV10": 0.06, "rev-vdW-DF2": 0.17, "PBE0-D3(BJ)": 0.15, "r²SCAN": 0.25}, "r²SCAN+rVV10": {"it_is": "the highest of a few structures that were relaxed across the path, as no saddle converged near the proposed one", "zero-point_energy_above_the_free_gas's_eV": 0.03, "gas's_wavenumbers_per_cm": [90, 110, 110, 140, 1630], "gas's_bonds_Å": [1.224], "nearest_contacts_Å": "O···H 2.47, O···H 2.55, O···H 2.55, O···H 2.58, O···H 2.60, O···H 2.67", "gas's_Bader_charge": -0.03, "gas's_share_of_its_free_spin": 0.99, "from_its_centre_to_the_untouched_film's_nearest_atom_Å": 1.5, "film's_largest_move_Å": "H 1.58", "film's_strain_energy_eV": 0.21, "film's_bonds_changed": "none", "gas's_atoms_from_its_centre_Å": "O 0.61 0.06 0.05; O -0.61 -0.06 -0.05", "film's_atoms_within_4_Å_of_that_centre": "H -0.97 1.43 1.99; H -0.52 2.22 -1.45; H 0.76 1.80 1.91; H 0.51 -2.20 -1.59; H 1.35 -2.42 -0.04; H -1.50 -0.85 -2.21; H 0.55 1.23 -2.48; H -2.09 -1.76 1.25; H -1.36 -2.68 -0.08; C -0.09 1.67 2.59; C 1.38 -2.65 -1.11; C 0.09 2.21 -2.36; O 0.35 -1.11 3.06; O 3.13 -0.46 -1.39; H 2.55 2.31 -0.30; C -2.07 -2.73 0.76; H -1.67 3.03 1.03; H 0.90 2.94 -2.24; C -1.67 -1.12 -3.26; Si 0.18 0.32 3.81"}}, "barrier_to_diffusion_eV": {"r²SCAN+rVV10": 0.32, "rev-vdW-DF2": 0.38, "PBE0-D3(BJ)": 0.31, "r²SCAN": 0.32}, "the_step_across_that_top_in_r²SCAN+rVV10": {"gas's_move_Å": 0.1, "film's_largest_move_Å": 0.3, "top_above_the_minima_on_its_two_sides,_at_the_relaxations'_settings_eV": [0.02, 0.03]}}, "cell 4": {"search": "The potential tried 72 windows and relaxed 32 hops among 69 sites, in 25,156 force calls. The path repeats after 12.4 Å. DFT was run at 2 of its 5 tops, and at 2 of rival paths.", "highest_top": {"energy_above_the_free_gas_eV": {"r²SCAN+rVV10": -0.01, "rev-vdW-DF2": 0.08, "PBE0-D3(BJ)": 0.07, "r²SCAN": 0.17}, "r²SCAN+rVV10": {"it_is": "the highest of a few structures that were relaxed across the path, as no saddle converged near the proposed one", "zero-point_energy_above_the_free_gas's_eV": 0.02, "gas's_wavenumbers_per_cm": [70, 80, 110, 140, 1630], "gas's_bonds_Å": [1.224], "nearest_contacts_Å": "O···H 2.51, O···H 2.51, O···H 2.56, O···H 2.61, O···H 2.83, O···H 2.87", "gas's_Bader_charge": -0.03, "gas's_share_of_its_free_spin": 0.99, "from_its_centre_to_the_untouched_film's_nearest_atom_Å": 1.83, "film's_largest_move_Å": "H 1.06", "film's_strain_energy_eV": 0.14, "film's_bonds_changed": "none", "gas's_atoms_from_its_centre_Å": "O -0.51 0.06 0.33; O 0.51 -0.06 -0.33", "film's_atoms_within_4_Å_of_that_centre": "H 0.27 2.43 -0.59; H 0.84 -1.96 1.36; H -1.38 -2.27 -0.03; H -1.50 2.31 -0.55; H 0.45 -0.98 2.79; H -0.38 -2.64 -1.44; H 0.35 1.57 2.61; H -0.44 -1.13 -2.88; C -0.66 2.93 -0.87; C 1.13 -1.74 2.38; H 2.86 0.79 1.07; H 1.06 -0.22 -3.15; C -1.23 -2.98 -0.85; C 0.17 -0.64 -3.64; H 1.85 -2.63 -1.93; H -1.91 -0.47 3.25; C 3.30 0.50 2.03; H -2.13 -2.95 -1.47; H -0.71 3.89 -0.34; C 0.51 2.59 2.97"}}, "barrier_to_diffusion_eV": {"r²SCAN+rVV10": 0.23, "rev-vdW-DF2": 0.27, "PBE0-D3(BJ)": 0.22, "r²SCAN": 0.23}, "the_step_across_that_top_in_r²SCAN+rVV10": {"gas's_move_Å": 4.7, "film's_largest_move_Å": 0.8, "smallest_ring_found_that_the_gas_passes_through": "our search found none, but can miss a large one", "top_above_the_minima_on_its_two_sides,_at_the_relaxations'_settings_eV": [0.23, 0.09]}}, "cell 5": {"search": "The potential tried 75 windows and relaxed 64 hops among 91 sites, in 47,543 force calls. The path repeats after 11.8 Å. DFT was run at 6 of its 11 tops, and at 2 of rival paths.", "highest_top": {"energy_above_the_free_gas_eV": {"r²SCAN+rVV10": 0.07, "rev-vdW-DF2": 0.11, "PBE0-D3(BJ)": 0.17, "r²SCAN": 0.28}, "r²SCAN+rVV10": {"it_is": "the highest of a few structures that were relaxed across the path, as no saddle converged near the proposed one", "zero-point_energy_above_the_free_gas's_eV": 0.02, "gas's_wavenumbers_per_cm": [80, 80, 100, 110, 1630], "gas's_bonds_Å": [1.225], "nearest_contacts_Å": "O···H 2.53, O···H 2.53, O···H 2.74, O···H 2.75, O···H 2.78, O···H 2.83", "gas's_Bader_charge": -0.02, "gas's_share_of_its_free_spin": 0.99, "from_its_centre_to_the_untouched_film's_nearest_atom_Å": 1.19, "film's_largest_move_Å": "H 2.28", "film's_strain_energy_eV": 0.29, "film's_bonds_changed": "none", "gas's_atoms_from_its_centre_Å": "O 0.25 0.52 -0.20; O -0.25 -0.52 0.20", "film's_atoms_within_4_Å_of_that_centre": "H -2.31 0.82 0.81; H 0.66 -0.31 2.55; H 2.54 -0.54 0.90; H -0.77 -0.21 -2.65; O 1.45 -2.16 -1.66; H -2.40 1.90 -0.60; H -2.95 -1.12 -0.12; C -2.81 1.71 0.40; H 1.56 1.23 2.65; H 0.29 2.04 -2.62; C 3.24 -0.87 0.13; H 3.31 -0.10 -0.64; H 1.52 2.68 -1.52; C 1.18 0.38 3.23; H -0.14 -3.26 1.30; C -0.45 -0.95 -3.39; H 1.93 2.91 0.94; Si 1.29 -1.48 -3.11; Si 2.75 -2.45 -0.69; C 0.92 2.91 -2.40; O 2.31 -0.19 -3.19; H -1.14 -1.80 -3.33; O -0.95 3.57 1.46"}}, "barrier_to_diffusion_eV": {"r²SCAN+rVV10": 0.29, "rev-vdW-DF2": 0.25, "PBE0-D3(BJ)": 0.32, "r²SCAN": 0.32}}}, "notes_on_the_results": {"doubts": ["The search in cell 1 stopped at its limit, so a lower path is more likely to have been missed there.", "The relaxations from the two sides of cell 2's highest top ended in about the same place, so DFT hasn't shown what it joins.", "In r²SCAN+rVV10 the gas stops in a dip beside cell 2's highest top, and the top beyond that dip wasn't found, so the value is only a lower bound for that path.", "The search in cell 2 stopped at its limit, so a lower path is more likely to have been missed there.", "Across cell 3's highest top the gas's centre moves only 0.1 Å, so there it only turns or shifts, and a lower path may avoid that.", "The relaxations from the two sides of cell 5's highest top ended in about the same place, so DFT hasn't shown what it joins.", "In cell 5, r²SCAN+rVV10 confirmed no saddle at 2 of the path's tops, and slid well aside and below the proposal there, so the value may be too low."]}, "run_times": ["r²SCAN+rVV10 relaxation and vibrations of the free gas, in VASP (2 atoms): 442 s on 16 vCPUs (AMD EPYC).", "single points in r²SCAN+rVV10, then rev-vdW-DF2, then r²SCAN, then PBE0-D3(BJ), in VASP, 16 runs (2 to 145 atoms): 340 to 2,968 s each on 16 vCPUs (AMD EPYC, Intel Xeon).", "r²SCAN+rVV10 relaxation of the film alone, in VASP, 12 runs (143 atoms): 229 to 1,746 s each on 16 vCPUs (AMD EPYC, Intel Xeon).", "the search for sites and paths with the learned potential PET-MAD-S 1.6, 5 runs (145 atoms): 5,724 to 10,915 s each on 16 vCPUs (AMD EPYC, Intel Xeon).", "r²SCAN+rVV10 relaxation of the gas at a site, in VASP, 20 runs (145 atoms): 309 to 1,751 s each on 16 vCPUs (AMD EPYC, Intel Xeon).", "r²SCAN+rVV10 search for the saddle at a top, in VASP, 41 runs (145 atoms): 717 to 5,705 s each on 16 vCPUs (AMD EPYC, Intel Xeon).", "r²SCAN+rVV10 relaxations from both sides of the highest top, in VASP, 8 runs (145 atoms): 877 to 3,710 s each on 16 vCPUs (AMD EPYC, Intel Xeon).", "single points in r²SCAN+rVV10, in VASP, 10 runs (143 atoms): 231 to 379 s each on 16 vCPUs (AMD EPYC, Intel Xeon).", "r²SCAN+rVV10 vibrations of the gas in the held film, in VASP, 10 runs (145 atoms): 914 to 1,802 s each on 16 vCPUs (AMD EPYC, Intel Xeon)."]}